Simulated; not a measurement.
{"subject": "A step of wet etching: the Si–N bond of SiF₃–N(SiH₃)₂, attacked in water by HF₂⁻ with NH₄⁺, with 3 further water molecules", "context": "The cluster is a free molecule that stands for one site of silicon nitride, with no lattice to hold it. The etchant is met in buffered HF. Clusters and etchants are crossed systematically, so this needn't be a workable etch, and one step's rate isn't a film's etch rate.", "cluster_smiles": "F[Si:1](F)(F)[N:2]([SiH3])[SiH3]", "etchant_smiles": "[F-:3].F.[NH4+]", "numbered_atoms": "1 is the centre, 2 leaves it, and 3 or an atom like it attacks. Protons on N, O, S and halogens are free to move, so the names are of the starting forms.", "total_charge": 0, "method": {"search": "A learned potential (OrbMol-v2), with a correction for the solvent that we fitted to DFT, searched at random for the complexes, intermediates and saddles, with protons passing directly or by way of the other molecules. It kept only paths on which the named etchant breaks the named bond, though a water may bind the centre too, and which leave the cluster's other bonds whole. So an attack by another of the molecules, on another bond or on a capping group may be faster. Most of that search ran on a quicker network that we taught to copy the potential, which then refined the lowest. All structures are closed shells, so no path by way of radicals, or of the solid's own electrons and holes, was searched.", "structures_and_vibrations": "B3LYP-D4 in PySCF, in a C-PCM continuum of water with SMD's radii (but at least 2 Å for metals), then converged the lowest candidates, followed each saddle downhill to both its ends by relaxations in short steps, and gave the vibrations, by differences of its forces. Its basis is def2-SVP on H to F, and def2-TZVP on heavier atoms without the main groups' f functions, with diffuse functions on N, chalcogens and halogens. Every structure, vibration and energy here is from DFT or beyond. ", "energies": "Final energies are single points by PySCF, in the def2-TZVPD basis with density fitting, in SMD's continuum of water at 25 °C, with SMD18's radii for Br and I and at least 2 Å for each metal. Elements past Kr have def2's scalar-relativistic core potentials, and there is no other relativity, no spin–orbit coupling and no counterpoise correction. The second continuum is C-PCM, with 1.2 times the van der Waals radii (1.32 Å for H, and at least 2.4 Å for metals) and no surface tensions. The values in a vacuum are on the same structures. There most ions with two or more negative charges don't bind their last electrons, which only the basis holds in. CCSD(T) is a composite estimate of its basis limit in a vacuum, with ωB97M-V's solvation energy added: Hartree–Fock in quadruple zeta, MP2's correlation extrapolated from triple and quadruple zeta (both by PySCF), and Psi4's DLPNO-CCSD(T) less its local MP2 in triple zeta, with its normal cut-offs, but for a tight one on pairs and looser ones on triples. The bases are jun-cc-pV(n+d)Z for H, B to F and Al to Cl, cc-pwCVnZ for the d block, and aug-cc-pwCVnZ less its highest diffuse shell for the heavier p block, with core potentials from Cu on. The d block's outer cores and the heavier p block's d shells are correlated, and other cores are frozen. On 14 small reactions of ours, the local approximation was 0.014 eV (0.6% of their mean size) from canonical CCSD(T) on average, and at most 0.04 eV (3%), and bound every complex a little too weakly.", "charges_and_bond_orders": "Charges, Wiberg's bond orders (both in intrinsic atomic orbitals) and frontier levels are ωB97M-V's in SMD. Atoms are numbered by their lines in that point's own structure, and angles are in degrees.", "free_energies": "A free energy adds to each method's energy the zero-point and thermal terms of a rigid rotor and harmonic oscillator, with Grimme's free-rotor entropy for soft modes, at 1 mol/L. Each state is the lowest arrangement that was found for it, with no symmetry number or entropy of conformers, so values are for one bond. Changes of conformer and of hydrogen bonds, the moves of protons away from an intermediate's centre or within the reactants' and products' complexes, and a metal's uptake of water are all taken to be fast.", "barriers_and_rates": "The barrier is the largest rise in free energy along the path, from the separate reactants, their complex, or any intermediate that is reached before that rise's top. B3LYP-D4, with estimated thermal terms, judges which minima off the path are so reached. But where such a minimum seemed deep enough to raise the barrier, and its way in lay within about 30 kJ/mol of that top, ωB97M-V at 25 °C settles it for all methods. Every method's barrier is along the path that is lowest by ωB97M-V, which needn't be its own lowest. Rates are Eyring's, with no tunnelling or recrossing. The continuum is that of pure water at 25 °C at every temperature, which is a rough stand-in for a hot or concentrated bath, and its own entropy is counted in the energy. Bringing molecules together costs a gas's entropy here, so a barrier from the separate reactants probably grows too fast with temperature, by roughly 15 kJ/mol in 100 K, and these rates give no reliable activation energy."}, "known_errors": "These calculations missed their check against measurements, in every method. On 31 measured rates of molecules in water, ωB97M-V's barriers are 13 kJ/mol (17%) off on average, which is over a hundredfold in rate. It orders 49 of 53 clearly different pairs of molecules' rates rightly, but its differences are about as far off as the measured ones are large. Against 19 etch rates of Si, Ge and their compounds, each taken as one site's barrier, it's 27 kJ/mol (30%) off, and orders only 16 of 21 clear pairs rightly, so it doesn't predict selectivities. Its 22 activation energies are 30 kJ/mol (51%) too low on average. No molecule tested an oxidation, fluoride's attack on Si, or any bond of Si or Ge but Si–O, and nothing tested HfO₂, ZrO₂, a low-k film or any III–V compound but AlN. For Si–N bonds, ωB97M-V's barriers are 38 kJ/mol (40%) too low on average against six etch rates of silicon nitride, and they wrongly make it faster than silica in dilute HF. In our own tests, three new searches in place of the one, with an earlier and less thorough way of following them up, moved 102 barriers by 4 kJ/mol (6%) on average, 13 of them by over 10, and by at most 26. Converging and vibrating the structures again in a triple-zeta basis on every atom moved 21 smaller cases' barriers by 1.2 kJ/mol (1.4%) on average, and by at most 4. The forces leave out the grid's response. Adding it, on a finer grid, moved 34 structures' free energies by 0.3 kJ/mol on average (0.4% of a typical barrier), and by at most 3.", "separate_reactants": {"about": "The zero of every level is the cluster alone at 1 mol/L, and the etchant together with its waters at 1 mol/L, each in the continuum. That leaves out the coming together of HF₂⁻ and NH₄⁺ from a dilute bath, whose free energy is +11 kJ/mol by ωB97M-V at 1 mol/L, from three waters round each.", "cluster": {"centre": "Si2", "centre's_charge": 2.08, "centre's_neighbours": [{"atoms": "Si2–N5", "group": "N(Si)(Si), which leaves", "length_ang": 1.675, "bond_order": 0.83, "charge": -1.36, "hydrogen_bonds_accepted": 0}, {"atoms": "Si2–F1", "group": "F", "length_ang": 1.591, "bond_order": 0.66, "charge": -0.56, "hydrogen_bonds_accepted": 0, "angle_from_the_leaving_atom": 114}, {"atoms": "Si2–F3", "group": "F", "length_ang": 1.592, "bond_order": 0.65, "charge": -0.56, "hydrogen_bonds_accepted": 0, "angle_from_the_leaving_atom": 110}, {"atoms": "Si2–F4", "group": "F", "length_ang": 1.592, "bond_order": 0.66, "charge": -0.56, "hydrogen_bonds_accepted": 0, "angle_from_the_leaving_atom": 114}], "highest_filled_eV": -10.519, "lowest_empty_eV": 0.73}, "etchant_with_its_waters": {"molecules": "HF₂⁻ + NH₄⁺ + 3 H₂O", "highest_filled_eV": -11.541}}, "mechanism": "associative: the centre takes a new group, and the bond breaks afterwards", "lowest_path_found": [{"point": "the reactants' complex", "molecules": "Si₃H₆NF₃ + HF₂⁻ + NH₄⁺ + 3 H₂O", "free_energy_at_25_C_kJ_per_mol": {"ωB97M-V": 28.6, "PBE0-D3(BJ)": 34.2, "r²SCAN-D4": 27.6, "LC-ωPBE-D3(BJ)": 31.5, "ωB97M-V in C-PCM": 34.2}, "energy_without_thermal_terms_by_ωB97M-V_kJ_per_mol": -29.3, "centre": "Si2", "centre's_charge": 2.04, "centre's_neighbours": [{"atoms": "Si2–N5", "group": "N(Si)(Si), which leaves", "length_ang": 1.68, "bond_order": 0.82, "charge": -1.35, "hydrogen_bonds_accepted": 0}, {"atoms": "Si2–F1", "group": "F", "length_ang": 1.592, "bond_order": 0.65, "charge": -0.56, "hydrogen_bonds_accepted": 0, "angle_from_the_leaving_atom": 117}, {"atoms": "Si2–F3", "group": "F", "length_ang": 1.607, "bond_order": 0.63, "charge": -0.58, "hydrogen_bonds_accepted": 0, "angle_from_the_leaving_atom": 108}, {"atoms": "Si2–F4", "group": "F", "length_ang": 1.587, "bond_order": 0.66, "charge": -0.56, "hydrogen_bonds_accepted": 0, "angle_from_the_leaving_atom": 116}]}, {"point": "saddle 1", "what": "Between the two ends of its descents, Si2–F8 forms.", "unstable_mode_per_cm": "90i", "that_mode_mostly_changes": ["Si2–F8"], "free_energy_at_25_C_kJ_per_mol": {"ωB97M-V": 28.1, "PBE0-D3(BJ)": 36.5, "r²SCAN-D4": 28.8, "LC-ωPBE-D3(BJ)": 33.0, "ωB97M-V in C-PCM": 35.2}, "energy_without_thermal_terms_by_ωB97M-V_kJ_per_mol": -32.9, "note": "By ωB97M-V, with the thermal terms, it lies under a neighbouring minimum, and so is no barrier from that side.", "centre": "Si2", "centre's_charge": 2.03, "centre's_neighbours": [{"atoms": "Si2–N5", "group": "N(Si)(Si), which leaves", "length_ang": 1.685, "bond_order": 0.81, "charge": -1.35, "hydrogen_bonds_accepted": 0}, {"atoms": "Si2–F1", "group": "F", "length_ang": 1.596, "bond_order": 0.64, "charge": -0.56, "hydrogen_bonds_accepted": 0, "angle_from_the_leaving_atom": 119}, {"atoms": "Si2–F3", "group": "F", "length_ang": 1.62, "bond_order": 0.61, "charge": -0.59, "hydrogen_bonds_accepted": 0, "angle_from_the_leaving_atom": 105}, {"atoms": "Si2–F4", "group": "F", "length_ang": 1.592, "bond_order": 0.66, "charge": -0.56, "hydrogen_bonds_accepted": 0, "angle_from_the_leaving_atom": 118}, {"atoms": "Si2–F8", "group": "F", "length_ang": 2.444, "bond_order": 0.13, "charge": -0.6, "hydrogen_bonds_accepted": 3, "angle_from_the_leaving_atom": 82}]}, {"point": "intermediate 1", "what": "an adduct", "molecules": "Si₃H₆NF₄⁻ + HF + NH₄⁺ + 3 H₂O", "free_energy_at_25_C_kJ_per_mol": {"ωB97M-V": -22.0, "PBE0-D3(BJ)": -14.6, "r²SCAN-D4": -22.8, "LC-ωPBE-D3(BJ)": -15.9, "ωB97M-V in C-PCM": -15.5}, "energy_without_thermal_terms_by_ωB97M-V_kJ_per_mol": -87.1, "centre": "Si2", "centre's_charge": 1.98, "centre's_neighbours": [{"atoms": "Si2–N5", "group": "N(Si)(Si), which leaves", "length_ang": 1.728, "bond_order": 0.76, "charge": -1.33, "hydrogen_bonds_accepted": 0}, {"atoms": "Si2–F1", "group": "F", "length_ang": 1.636, "bond_order": 0.6, "charge": -0.59, "hydrogen_bonds_accepted": 0, "angle_from_the_leaving_atom": 123}, {"atoms": "Si2–F3", "group": "F", "length_ang": 1.647, "bond_order": 0.58, "charge": -0.58, "hydrogen_bonds_accepted": 1, "angle_from_the_leaving_atom": 122}, {"atoms": "Si2–F4", "group": "F", "length_ang": 1.713, "bond_order": 0.49, "charge": -0.61, "hydrogen_bonds_accepted": 1, "angle_from_the_leaving_atom": 93}, {"atoms": "Si2–F9", "group": "F", "length_ang": 1.715, "bond_order": 0.48, "charge": -0.6, "hydrogen_bonds_accepted": 1, "angle_from_the_leaving_atom": 93}]}, {"point": "saddle 2", "what": "Between the two ends of its descents, Si2–F8 forms and H20 moves from F8 to O11.", "unstable_mode_per_cm": "88i", "that_mode_mostly_changes": ["Si2–F8"], "free_energy_at_25_C_kJ_per_mol": {"ωB97M-V": 5.5, "PBE0-D3(BJ)": 20.1, "r²SCAN-D4": 3.4, "LC-ωPBE-D3(BJ)": 14.7, "ωB97M-V in C-PCM": 15.1}, "energy_without_thermal_terms_by_ωB97M-V_kJ_per_mol": -63.0, "centre": "Si2", "centre's_charge": 1.96, "centre's_neighbours": [{"atoms": "Si2–N5", "group": "N(Si)(Si), which leaves", "length_ang": 1.756, "bond_order": 0.66, "charge": -1.34, "hydrogen_bonds_accepted": 0}, {"atoms": "Si2–F1", "group": "F", "length_ang": 1.667, "bond_order": 0.55, "charge": -0.61, "hydrogen_bonds_accepted": 0, "angle_from_the_leaving_atom": 100}, {"atoms": "Si2–F3", "group": "F", "length_ang": 1.677, "bond_order": 0.53, "charge": -0.61, "hydrogen_bonds_accepted": 0, "angle_from_the_leaving_atom": 99}, {"atoms": "Si2–F4", "group": "F", "length_ang": 1.695, "bond_order": 0.52, "charge": -0.6, "hydrogen_bonds_accepted": 1, "angle_from_the_leaving_atom": 102}, {"atoms": "Si2–F8", "group": "FH", "length_ang": 2.402, "bond_order": 0.15, "charge": -0.55, "hydrogen_bonds_accepted": 0, "angle_from_the_leaving_atom": 179}, {"atoms": "Si2–F9", "group": "F", "length_ang": 1.69, "bond_order": 0.52, "charge": -0.6, "hydrogen_bonds_accepted": 1, "angle_from_the_leaving_atom": 102}], "other_changing_bonds": [{"atoms": "F8–H20", "length_ang": 1.065, "bond_order": 0.49}, {"atoms": "O11–H20", "length_ang": 1.311, "bond_order": 0.33}]}, {"point": "intermediate 2", "what": "an adduct", "molecules": "Si₃H₆NF₅²⁻ + NH₄⁺ + H₃O⁺ + 2 H₂O", "free_energy_at_25_C_kJ_per_mol": {"ωB97M-V": -8.2, "PBE0-D3(BJ)": 7.8, "r²SCAN-D4": -13.2, "LC-ωPBE-D3(BJ)": 2.5, "ωB97M-V in C-PCM": 9.6}, "energy_without_thermal_terms_by_ωB97M-V_kJ_per_mol": -91.5, "centre": "Si2", "centre's_charge": 1.94, "centre's_neighbours": [{"atoms": "Si2–N5", "group": "N(Si)(Si), which leaves", "length_ang": 1.816, "bond_order": 0.6, "charge": -1.33, "hydrogen_bonds_accepted": 0}, {"atoms": "Si2–F1", "group": "F", "length_ang": 1.695, "bond_order": 0.5, "charge": -0.63, "hydrogen_bonds_accepted": 0, "angle_from_the_leaving_atom": 93}, {"atoms": "Si2–F3", "group": "F", "length_ang": 1.728, "bond_order": 0.47, "charge": -0.6, "hydrogen_bonds_accepted": 1, "angle_from_the_leaving_atom": 91}, {"atoms": "Si2–F4", "group": "F", "length_ang": 1.735, "bond_order": 0.47, "charge": -0.62, "hydrogen_bonds_accepted": 1, "angle_from_the_leaving_atom": 94}, {"atoms": "Si2–F8", "group": "F", "length_ang": 1.774, "bond_order": 0.45, "charge": -0.59, "hydrogen_bonds_accepted": 1, "angle_from_the_leaving_atom": 179}, {"atoms": "Si2–F9", "group": "F", "length_ang": 1.731, "bond_order": 0.47, "charge": -0.61, "hydrogen_bonds_accepted": 1, "angle_from_the_leaving_atom": 94}]}, {"point": "saddle 3", "what": "Between the two ends of its descents, H20 moves from O12 to O11 and H25 moves from O11 to N5.", "unstable_mode_per_cm": "471i", "that_mode_mostly_changes": ["O12–H20", "O11–H20"], "free_energy_at_25_C_kJ_per_mol": {"ωB97M-V": -3.6, "PBE0-D3(BJ)": 8.7, "r²SCAN-D4": -13.6, "LC-ωPBE-D3(BJ)": 2.0, "ωB97M-V in C-PCM": 12.6}, "energy_without_thermal_terms_by_ωB97M-V_kJ_per_mol": -81.3, "centre": "Si2", "centre's_charge": 1.94, "centre's_neighbours": [{"atoms": "Si2–N5", "group": "N(Si)(Si), which leaves", "length_ang": 1.874, "bond_order": 0.54, "charge": -1.3, "hydrogen_bonds_accepted": 1}, {"atoms": "Si2–F1", "group": "F", "length_ang": 1.745, "bond_order": 0.48, "charge": -0.62, "hydrogen_bonds_accepted": 1, "angle_from_the_leaving_atom": 178}, {"atoms": "Si2–F3", "group": "F", "length_ang": 1.702, "bond_order": 0.5, "charge": -0.63, "hydrogen_bonds_accepted": 0, "angle_from_the_leaving_atom": 92}, {"atoms": "Si2–F4", "group": "F", "length_ang": 1.743, "bond_order": 0.45, "charge": -0.6, "hydrogen_bonds_accepted": 1, "angle_from_the_leaving_atom": 90}, {"atoms": "Si2–F8", "group": "F", "length_ang": 1.708, "bond_order": 0.49, "charge": -0.65, "hydrogen_bonds_accepted": 0, "angle_from_the_leaving_atom": 92}, {"atoms": "Si2–F9", "group": "F", "length_ang": 1.701, "bond_order": 0.51, "charge": -0.65, "hydrogen_bonds_accepted": 0, "angle_from_the_leaving_atom": 93}], "other_changing_bonds": [{"atoms": "N5–H25", "length_ang": 1.757, "bond_order": 0.13}, {"atoms": "O11–H20", "length_ang": 1.202, "bond_order": 0.42}, {"atoms": "O12–H20", "length_ang": 1.216, "bond_order": 0.41}]}, {"point": "intermediate 3", "what": "an adduct", "molecules": "Si₃H₇NF₅⁻ + NH₄⁺ + 3 H₂O", "free_energy_at_25_C_kJ_per_mol": {"ωB97M-V": -63.0, "PBE0-D3(BJ)": -45.7, "r²SCAN-D4": -58.2, "LC-ωPBE-D3(BJ)": -55.2, "ωB97M-V in C-PCM": -58.1}, "energy_without_thermal_terms_by_ωB97M-V_kJ_per_mol": -140.7, "centre": "Si2", "centre's_charge": 1.98, "centre's_neighbours": [{"atoms": "Si2–N5", "group": "NH(Si)(Si), which leaves", "length_ang": 1.998, "bond_order": 0.41, "charge": -1.1, "hydrogen_bonds_accepted": 0}, {"atoms": "Si2–F1", "group": "F", "length_ang": 1.708, "bond_order": 0.49, "charge": -0.61, "hydrogen_bonds_accepted": 1, "angle_from_the_leaving_atom": 87}, {"atoms": "Si2–F3", "group": "F", "length_ang": 1.676, "bond_order": 0.55, "charge": -0.63, "hydrogen_bonds_accepted": 0, "angle_from_the_leaving_atom": 179}, {"atoms": "Si2–F4", "group": "F", "length_ang": 1.693, "bond_order": 0.5, "charge": -0.63, "hydrogen_bonds_accepted": 0, "angle_from_the_leaving_atom": 88}, {"atoms": "Si2–F8", "group": "F", "length_ang": 1.694, "bond_order": 0.5, "charge": -0.63, "hydrogen_bonds_accepted": 0, "angle_from_the_leaving_atom": 88}, {"atoms": "Si2–F9", "group": "F", "length_ang": 1.708, "bond_order": 0.49, "charge": -0.62, "hydrogen_bonds_accepted": 1, "angle_from_the_leaving_atom": 88}]}, {"point": "saddle 4", "what": "Between the two ends of its descents, Si2–N5 breaks.", "unstable_mode_per_cm": "55i", "that_mode_mostly_changes": ["Si2–N5"], "free_energy_at_25_C_kJ_per_mol": {"ωB97M-V": -50.8, "PBE0-D3(BJ)": -36.4, "r²SCAN-D4": -51.1, "LC-ωPBE-D3(BJ)": -40.2, "ωB97M-V in C-PCM": -45.7}, "energy_without_thermal_terms_by_ωB97M-V_kJ_per_mol": -114.2, "centre": "Si2", "centre's_charge": 2.08, "centre's_neighbours": [{"atoms": "Si2–N5", "group": "NH(Si)(Si), which leaves", "length_ang": 3.239, "bond_order": 0.04, "charge": -1.18, "hydrogen_bonds_accepted": 0}, {"atoms": "Si2–F1", "group": "F", "length_ang": 1.62, "bond_order": 0.6, "charge": -0.6, "hydrogen_bonds_accepted": 0, "angle_from_the_leaving_atom": 178}, {"atoms": "Si2–F3", "group": "F", "length_ang": 1.683, "bond_order": 0.53, "charge": -0.6, "hydrogen_bonds_accepted": 1, "angle_from_the_leaving_atom": 83}, {"atoms": "Si2–F4", "group": "F", "length_ang": 1.64, "bond_order": 0.59, "charge": -0.6, "hydrogen_bonds_accepted": 0, "angle_from_the_leaving_atom": 71}, {"atoms": "Si2–F8", "group": "F", "length_ang": 1.686, "bond_order": 0.53, "charge": -0.61, "hydrogen_bonds_accepted": 1, "angle_from_the_leaving_atom": 86}, {"atoms": "Si2–F9", "group": "F", "length_ang": 1.634, "bond_order": 0.59, "charge": -0.6, "hydrogen_bonds_accepted": 0, "angle_from_the_leaving_atom": 72}]}, {"point": "the products' complex", "molecules": "SiH₂OF₅⁻ + Si₂H₇N + NH₄⁺ + 2 H₂O", "free_energy_at_25_C_kJ_per_mol": {"ωB97M-V": -71.5, "PBE0-D3(BJ)": -57.6, "r²SCAN-D4": -74.0, "LC-ωPBE-D3(BJ)": -63.3, "ωB97M-V in C-PCM": -61.6}, "energy_without_thermal_terms_by_ωB97M-V_kJ_per_mol": -147.2, "centre": "Si2", "centre's_charge": 2.01, "centre's_neighbours": [{"atoms": "Si2–N5", "group": "NH(Si)(Si), which leaves", "length_ang": 3.851, "bond_order": 0, "charge": -1.16, "hydrogen_bonds_accepted": 1}, {"atoms": "Si2–F1", "group": "F", "length_ang": 1.712, "bond_order": 0.49, "charge": -0.62, "hydrogen_bonds_accepted": 1}, {"atoms": "Si2–F3", "group": "F", "length_ang": 1.71, "bond_order": 0.49, "charge": -0.62, "hydrogen_bonds_accepted": 1}, {"atoms": "Si2–F4", "group": "F", "length_ang": 1.676, "bond_order": 0.54, "charge": -0.64, "hydrogen_bonds_accepted": 0}, {"atoms": "Si2–F8", "group": "F", "length_ang": 1.69, "bond_order": 0.52, "charge": -0.64, "hydrogen_bonds_accepted": 0}, {"atoms": "Si2–F9", "group": "F", "length_ang": 1.68, "bond_order": 0.52, "charge": -0.65, "hydrogen_bonds_accepted": 0}, {"atoms": "Si2–O12", "group": "OH₂", "length_ang": 1.89, "bond_order": 0.4, "charge": -0.7, "hydrogen_bonds_accepted": 0}]}], "barrier": {"at_25_C_kJ_per_mol": {"ωB97M-V": 28.6, "PBE0-D3(BJ)": 36.5, "r²SCAN-D4": 28.8, "LC-ωPBE-D3(BJ)": 33.0, "ωB97M-V in C-PCM": 35.2}, "range_over_the_methods_kJ_per_mol": 7.9, "that_range_as_percent_of_ωB97M-V's_barrier": 28, "by_ωB97M-V_it_runs": "from the separate reactants to the reactants' complex", "its_parts_by_ωB97M-V_kJ_per_mol": {"energy_in_a_vacuum": 1.5, "the_continuum": -30.8, "zero_point_energy": 7.3, "thermal_enthalpy": 4.1, "minus_T_times_entropy": 46.5}, "the_same_rise_by_the_structures'_B3LYP-D4_kJ_per_mol": 30.3}, "rates": [{"celsius": 25, "barrier_by_ωB97M-V_kJ_per_mol": 28.6, "log10_of_the_rate_per_second_with_1_mol_per_L_of_etchant_with_its_parts_together": {"ωB97M-V": 7.8, "PBE0-D3(BJ)": 6.4, "r²SCAN-D4": 7.8, "LC-ωPBE-D3(BJ)": 7.0, "ωB97M-V in C-PCM": 6.6}}, {"celsius": 80, "barrier_by_ωB97M-V_kJ_per_mol": 38.2, "log10_of_the_rate_per_second_with_1_mol_per_L_of_etchant_with_its_parts_together": {"ωB97M-V": 7.2, "PBE0-D3(BJ)": 6.0, "r²SCAN-D4": 7.1, "LC-ωPBE-D3(BJ)": 6.5, "ωB97M-V in C-PCM": 6.2}}], "another_path": {"mechanism": "associative: the centre takes a new group, and the bond breaks afterwards", "points": ["the reactants' complex", {"point": "held point 1", "what": "No lower saddle was found for this part, in which Si2–O13 forms and H20 moves from F8 to F9. In its place this is the structure relaxed with Si2–O13 held apart, from which DFT falls to the bonded side when it's let go.", "force_left_on_that_bond_eV_per_ang": 0.06, "free_energy_at_25_C_kJ_per_mol": {"ωB97M-V": 32.1, "PBE0-D3(BJ)": 38.0, "r²SCAN-D4": 29.5, "LC-ωPBE-D3(BJ)": 36.3, "ωB97M-V in C-PCM": 41.3}, "energy_without_thermal_terms_by_ωB97M-V_kJ_per_mol": -22.8, "centre": "Si2", "centre's_charge": 2.05, "centre's_neighbours": [{"atoms": "Si2–N5", "group": "N(Si)(Si), which leaves", "length_ang": 1.676, "bond_order": 0.84, "charge": -1.35, "hydrogen_bonds_accepted": 0}, {"atoms": "Si2–F1", "group": "F", "length_ang": 1.597, "bond_order": 0.65, "charge": -0.57, "hydrogen_bonds_accepted": 0, "angle_from_the_leaving_atom": 111}, {"atoms": "Si2–F3", "group": "F", "length_ang": 1.587, "bond_order": 0.66, "charge": -0.56, "hydrogen_bonds_accepted": 0, "angle_from_the_leaving_atom": 114}, {"atoms": "Si2–F4", "group": "F", "length_ang": 1.591, "bond_order": 0.65, "charge": -0.56, "hydrogen_bonds_accepted": 0, "angle_from_the_leaving_atom": 115}, {"atoms": "Si2–O13", "group": "OH₂", "length_ang": 3.368, "bond_order": 0, "charge": -0.83, "hydrogen_bonds_accepted": 0, "angle_from_the_leaving_atom": 77}]}, {"point": "intermediate 4", "what": "an adduct", "molecules": "Si₃H₈NOF₃ + HF₂⁻ + NH₄⁺ + 2 H₂O", "free_energy_at_25_C_kJ_per_mol": {"ωB97M-V": 15.9, "PBE0-D3(BJ)": 14.4, "r²SCAN-D4": 10.8, "LC-ωPBE-D3(BJ)": 9.4, "ωB97M-V in C-PCM": 25.1}, "energy_without_thermal_terms_by_ωB97M-V_kJ_per_mol": -50.0, "centre": "Si2", "centre's_charge": 1.97, "centre's_neighbours": [{"atoms": "Si2–N5", "group": "N(Si)(Si), which leaves", "length_ang": 1.734, "bond_order": 0.74, "charge": -1.33, "hydrogen_bonds_accepted": 0}, {"atoms": "Si2–F1", "group": "F", "length_ang": 1.636, "bond_order": 0.61, "charge": -0.59, "hydrogen_bonds_accepted": 0, "angle_from_the_leaving_atom": 121}, {"atoms": "Si2–F3", "group": "F", "length_ang": 1.697, "bond_order": 0.5, "charge": -0.63, "hydrogen_bonds_accepted": 0, "angle_from_the_leaving_atom": 93}, {"atoms": "Si2–F4", "group": "F", "length_ang": 1.694, "bond_order": 0.5, "charge": -0.62, "hydrogen_bonds_accepted": 0, "angle_from_the_leaving_atom": 93}, {"atoms": "Si2–O13", "group": "OH₂", "length_ang": 1.729, "bond_order": 0.56, "charge": -0.73, "hydrogen_bonds_accepted": 0, "angle_from_the_leaving_atom": 122}]}, {"point": "saddle 5", "what": "Between the two ends of its descents, Si2–F8 forms and H20 moves from F8 to F9.", "unstable_mode_per_cm": "86i", "that_mode_mostly_changes": ["Si2–F8"], "free_energy_at_25_C_kJ_per_mol": {"ωB97M-V": 30.1, "PBE0-D3(BJ)": 40.7, "r²SCAN-D4": 26.2, "LC-ωPBE-D3(BJ)": 34.6, "ωB97M-V in C-PCM": 38.8}, "energy_without_thermal_terms_by_ωB97M-V_kJ_per_mol": -40.2, "centre": "Si2", "centre's_charge": 1.95, "centre's_neighbours": [{"atoms": "Si2–N5", "group": "N(Si)(Si), which leaves", "length_ang": 1.76, "bond_order": 0.71, "charge": -1.32, "hydrogen_bonds_accepted": 0}, {"atoms": "Si2–F1", "group": "F", "length_ang": 1.641, "bond_order": 0.58, "charge": -0.61, "hydrogen_bonds_accepted": 0, "angle_from_the_leaving_atom": 106}, {"atoms": "Si2–F3", "group": "F", "length_ang": 1.68, "bond_order": 0.52, "charge": -0.61, "hydrogen_bonds_accepted": 0, "angle_from_the_leaving_atom": 92}, {"atoms": "Si2–F4", "group": "F", "length_ang": 1.672, "bond_order": 0.53, "charge": -0.61, "hydrogen_bonds_accepted": 0, "angle_from_the_leaving_atom": 93}, {"atoms": "Si2–F8", "group": "F", "length_ang": 2.587, "bond_order": 0.1, "charge": -0.6, "hydrogen_bonds_accepted": 2, "angle_from_the_leaving_atom": 81}, {"atoms": "Si2–O13", "group": "OH₂", "length_ang": 1.793, "bond_order": 0.51, "charge": -0.69, "hydrogen_bonds_accepted": 0, "angle_from_the_leaving_atom": 157}], "other_changing_bonds": [{"atoms": "F8–H20", "length_ang": 1.213, "bond_order": 0.35}, {"atoms": "F9–H20", "length_ang": 1.082, "bond_order": 0.47}]}, {"point": "intermediate 5", "what": "an adduct", "molecules": "Si₃H₈NOF₄⁻ + HF + NH₄⁺ + 2 H₂O", "free_energy_at_25_C_kJ_per_mol": {"ωB97M-V": -2.2, "PBE0-D3(BJ)": 11.6, "r²SCAN-D4": -2.2, "LC-ωPBE-D3(BJ)": 2.2, "ωB97M-V in C-PCM": 9.7}, "energy_without_thermal_terms_by_ωB97M-V_kJ_per_mol": -78.0, "centre": "Si2", "centre's_charge": 1.93, "centre's_neighbours": [{"atoms": "Si2–N5", "group": "N(Si)(Si), which leaves", "length_ang": 1.802, "bond_order": 0.62, "charge": -1.33, "hydrogen_bonds_accepted": 0}, {"atoms": "Si2–F1", "group": "F", "length_ang": 1.727, "bond_order": 0.49, "charge": -0.61, "hydrogen_bonds_accepted": 1, "angle_from_the_leaving_atom": 171}, {"atoms": "Si2–F3", "group": "F", "length_ang": 1.69, "bond_order": 0.51, "charge": -0.62, "hydrogen_bonds_accepted": 0, "angle_from_the_leaving_atom": 92}, {"atoms": "Si2–F4", "group": "F", "length_ang": 1.678, "bond_order": 0.54, "charge": -0.63, "hydrogen_bonds_accepted": 0, "angle_from_the_leaving_atom": 98}, {"atoms": "Si2–F8", "group": "F", "length_ang": 1.732, "bond_order": 0.46, "charge": -0.6, "hydrogen_bonds_accepted": 1, "angle_from_the_leaving_atom": 91}, {"atoms": "Si2–O11", "group": "OH₂", "length_ang": 1.966, "bond_order": 0.35, "charge": -0.68, "hydrogen_bonds_accepted": 0, "angle_from_the_leaving_atom": 89}]}, {"point": "saddle 6", "what": "Between the two ends of its descents, Si2–O11 breaks.", "unstable_mode_per_cm": "66i", "that_mode_mostly_changes": ["Si2–O11"], "free_energy_at_25_C_kJ_per_mol": {"ωB97M-V": 7.4, "PBE0-D3(BJ)": 19.4, "r²SCAN-D4": 8.7, "LC-ωPBE-D3(BJ)": 14.7, "ωB97M-V in C-PCM": 15.5}, "energy_without_thermal_terms_by_ωB97M-V_kJ_per_mol": -65.9, "centre": "Si2", "centre's_charge": 1.96, "centre's_neighbours": [{"atoms": "Si2–N5", "group": "N(Si)(Si), which leaves", "length_ang": 1.779, "bond_order": 0.67, "charge": -1.33, "hydrogen_bonds_accepted": 0}, {"atoms": "Si2–F1", "group": "F", "length_ang": 1.673, "bond_order": 0.56, "charge": -0.62, "hydrogen_bonds_accepted": 0, "angle_from_the_leaving_atom": 161}, {"atoms": "Si2–F3", "group": "F", "length_ang": 1.686, "bond_order": 0.52, "charge": -0.61, "hydrogen_bonds_accepted": 0, "angle_from_the_leaving_atom": 91}, {"atoms": "Si2–F4", "group": "F", "length_ang": 1.649, "bond_order": 0.57, "charge": -0.62, "hydrogen_bonds_accepted": 0, "angle_from_the_leaving_atom": 103}, {"atoms": "Si2–F8", "group": "F", "length_ang": 1.713, "bond_order": 0.48, "charge": -0.59, "hydrogen_bonds_accepted": 1, "angle_from_the_leaving_atom": 90}, {"atoms": "Si2–O11", "group": "OH₂", "length_ang": 2.469, "bond_order": 0.14, "charge": -0.71, "hydrogen_bonds_accepted": 1, "angle_from_the_leaving_atom": 84}], "other_imaginary_modes_counted_as_real_per_cm": ["19i"]}, "intermediate 1", "saddle 2", "intermediate 2", "saddle 3", "intermediate 3", "saddle 4", "the products' complex"], "barrier_at_25_C_kJ_per_mol": {"ωB97M-V": 32.1, "PBE0-D3(BJ)": 40.7, "r²SCAN-D4": 29.5, "LC-ωPBE-D3(BJ)": 36.3, "ωB97M-V in C-PCM": 41.3}}, "other_minima": [{"point": "intermediate 6", "what": "an adduct", "molecules": "Si₃H₇NOF₃⁻ + HF₂⁻ + NH₄⁺ + H₃O⁺ + H₂O", "free_energy_at_25_C_kJ_per_mol": {"ωB97M-V": 8.0, "PBE0-D3(BJ)": 8.8, "r²SCAN-D4": 2.8, "LC-ωPBE-D3(BJ)": 5.6, "ωB97M-V in C-PCM": 16.8}, "energy_without_thermal_terms_by_ωB97M-V_kJ_per_mol": -59.9, "centre": "Si2", "centre's_charge": 1.95, "centre's_neighbours": [{"atoms": "Si2–N5", "group": "N(Si)(Si), which leaves", "length_ang": 1.738, "bond_order": 0.73, "charge": -1.33, "hydrogen_bonds_accepted": 0}, {"atoms": "Si2–F1", "group": "F", "length_ang": 1.641, "bond_order": 0.59, "charge": -0.6, "hydrogen_bonds_accepted": 0, "angle_from_the_leaving_atom": 120}, {"atoms": "Si2–F3", "group": "F", "length_ang": 1.703, "bond_order": 0.5, "charge": -0.62, "hydrogen_bonds_accepted": 0, "angle_from_the_leaving_atom": 93}, {"atoms": "Si2–F4", "group": "F", "length_ang": 1.747, "bond_order": 0.44, "charge": -0.59, "hydrogen_bonds_accepted": 2, "angle_from_the_leaving_atom": 91}, {"atoms": "Si2–O13", "group": "OH", "length_ang": 1.684, "bond_order": 0.67, "charge": -0.85, "hydrogen_bonds_accepted": 1, "angle_from_the_leaving_atom": 124}], "imaginary_modes_counted_as_real_per_cm": ["10i"]}, {"point": "intermediate 7", "what": "an adduct", "molecules": "Si₃H₈NOF₃ + HF₂⁻ + NH₄⁺ + 2 H₂O", "free_energy_at_25_C_kJ_per_mol": {"ωB97M-V": 7.4, "PBE0-D3(BJ)": 12.4, "r²SCAN-D4": 4.2, "LC-ωPBE-D3(BJ)": 6.3, "ωB97M-V in C-PCM": 9.9}, "energy_without_thermal_terms_by_ωB97M-V_kJ_per_mol": -56.0, "centre": "Si2", "centre's_charge": 1.98, "centre's_neighbours": [{"atoms": "Si2–N5", "group": "NH(Si)(Si), which leaves", "length_ang": 1.964, "bond_order": 0.44, "charge": -1.12, "hydrogen_bonds_accepted": 0}, {"atoms": "Si2–F1", "group": "F", "length_ang": 1.632, "bond_order": 0.59, "charge": -0.59, "hydrogen_bonds_accepted": 0, "angle_from_the_leaving_atom": 88}, {"atoms": "Si2–F3", "group": "F", "length_ang": 1.63, "bond_order": 0.59, "charge": -0.59, "hydrogen_bonds_accepted": 0, "angle_from_the_leaving_atom": 88}, {"atoms": "Si2–F4", "group": "F", "length_ang": 1.69, "bond_order": 0.53, "charge": -0.61, "hydrogen_bonds_accepted": 1, "angle_from_the_leaving_atom": 177}, {"atoms": "Si2–O12", "group": "OH", "length_ang": 1.632, "bond_order": 0.76, "charge": -0.91, "hydrogen_bonds_accepted": 0, "angle_from_the_leaving_atom": 88}]}], "ways_into_side_wells": [{"from": "intermediate 4", "to": "intermediate 6", "point": "saddle 7", "what": "Between the two ends of its descents, H29 moves from O13 to O12.", "unstable_mode_per_cm": "422i", "that_mode_mostly_changes": ["O12–H29", "O13–H29"], "free_energy_at_25_C_kJ_per_mol": {"ωB97M-V": 13.0, "PBE0-D3(BJ)": 10.5, "r²SCAN-D4": 6.0, "LC-ωPBE-D3(BJ)": 5.7, "ωB97M-V in C-PCM": 21.8}, "energy_without_thermal_terms_by_ωB97M-V_kJ_per_mol": -48.3, "note": "By ωB97M-V, with the thermal terms, it lies under a neighbouring minimum, and so is no barrier from that side.", "centre": "Si2", "centre's_charge": 1.97, "centre's_neighbours": [{"atoms": "Si2–N5", "group": "N(Si)(Si), which leaves", "length_ang": 1.738, "bond_order": 0.73, "charge": -1.33, "hydrogen_bonds_accepted": 0}, {"atoms": "Si2–F1", "group": "F", "length_ang": 1.639, "bond_order": 0.6, "charge": -0.6, "hydrogen_bonds_accepted": 0, "angle_from_the_leaving_atom": 121}, {"atoms": "Si2–F3", "group": "F", "length_ang": 1.703, "bond_order": 0.49, "charge": -0.63, "hydrogen_bonds_accepted": 0, "angle_from_the_leaving_atom": 93}, {"atoms": "Si2–F4", "group": "F", "length_ang": 1.7, "bond_order": 0.49, "charge": -0.63, "hydrogen_bonds_accepted": 0, "angle_from_the_leaving_atom": 93}, {"atoms": "Si2–O13", "group": "OH₂", "length_ang": 1.711, "bond_order": 0.6, "charge": -0.77, "hydrogen_bonds_accepted": 0, "angle_from_the_leaving_atom": 122}], "other_changing_bonds": [{"atoms": "O12–H29", "length_ang": 1.237, "bond_order": 0.39}, {"atoms": "O13–H29", "length_ang": 1.175, "bond_order": 0.44}]}, {"from": "intermediate 6", "to": "intermediate 7", "point": "saddle 8", "what": "Between the two ends of its descents, H20 moves from F9 to N5.", "unstable_mode_per_cm": "457i", "that_mode_mostly_changes": ["N5–H20", "F9–H20"], "free_energy_at_25_C_kJ_per_mol": {"ωB97M-V": 28.8, "PBE0-D3(BJ)": 29.9, "r²SCAN-D4": 21.1, "LC-ωPBE-D3(BJ)": 27.1, "ωB97M-V in C-PCM": 35.6}, "energy_without_thermal_terms_by_ωB97M-V_kJ_per_mol": -38.5, "centre": "Si2", "centre's_charge": 1.96, "centre's_neighbours": [{"atoms": "Si2–N5", "group": "N(Si)(Si), which leaves", "length_ang": 1.812, "bond_order": 0.6, "charge": -1.24, "hydrogen_bonds_accepted": 1}, {"atoms": "Si2–F1", "group": "F", "length_ang": 1.699, "bond_order": 0.49, "charge": -0.62, "hydrogen_bonds_accepted": 0, "angle_from_the_leaving_atom": 91}, {"atoms": "Si2–F3", "group": "F", "length_ang": 1.706, "bond_order": 0.49, "charge": -0.63, "hydrogen_bonds_accepted": 0, "angle_from_the_leaving_atom": 89}, {"atoms": "Si2–F4", "group": "F", "length_ang": 1.636, "bond_order": 0.61, "charge": -0.59, "hydrogen_bonds_accepted": 0, "angle_from_the_leaving_atom": 119}, {"atoms": "Si2–O13", "group": "OH", "length_ang": 1.661, "bond_order": 0.72, "charge": -0.88, "hydrogen_bonds_accepted": 1, "angle_from_the_leaving_atom": 119}], "other_changing_bonds": [{"atoms": "N5–H20", "length_ang": 1.328, "bond_order": 0.39}, {"atoms": "F9–H20", "length_ang": 1.13, "bond_order": 0.42}]}], "net_reaction": {"about": "That bond's reaction with the neutral reagent, between separate molecules in the continuum with no explicit water, each at 1 mol/L but for water, which is pure. Against eight measured equilibria, ωB97M-V's net reactions are 28 kJ/mol (109%) too favourable for the four in which HF replaces a borate's OH, and 6 (47%) off on average for the rest. Against the NBS tables (Wagman et al., J. Phys. Chem. Ref. Data 11, Suppl. 2, 1982), ωB97M-V in SMD hydrates a lone HF 14 kJ/mol (43%) too weakly, and a water 4 kJ/mol (16%) too strongly, which by itself makes the side with HF too high.", "smiles": "F + F[Si](F)(F)N([SiH3])[SiH3] >> F[Si](F)(F)F + [SiH3]N[SiH3]", "free_energy_at_25_C_kJ_per_mol": {"ωB97M-V": -50.0, "PBE0-D3(BJ)": -47.3, "r²SCAN-D4": -57.0, "LC-ωPBE-D3(BJ)": -43.2, "CCSD(T)": -53.4, "ωB97M-V in C-PCM": -51.4}, "energy_without_thermal_terms_by_ωB97M-V_kJ_per_mol": -40.1}, "other_saddles_or_held_points": {"about": "These are the structures' own B3LYP-D4 energies, with no thermal terms, above the reactants' complex. None is on the paths above.", "list": [{"between": ["an adduct", "an adduct"], "is_a_saddle": true, "energy_kJ_per_mol": -48.8, "changing_bonds_ang": ["O–H 1.15", "O–H 1.28"]}, {"between": ["the products' complex", "an adduct"], "is_a_saddle": true, "energy_kJ_per_mol": -42.0, "changing_bonds_ang": ["Si–N 2.62"]}, {"between": ["intermediate 5", "an adduct"], "is_a_saddle": true, "energy_kJ_per_mol": -15.4, "changing_bonds_ang": ["N–H 1.51", "F–H 1.31", "O–H 1.09", "O–H 1.08"]}, {"between": ["intermediate 5", "an adduct"], "is_a_saddle": true, "energy_kJ_per_mol": -10.0, "changing_bonds_ang": ["N–H 1.43", "F–H 1.32", "O–H 1.08", "O–H 1.14"]}, {"between": ["intermediate 7", "an adduct"], "is_a_saddle": true, "energy_kJ_per_mol": 4.1, "changing_bonds_ang": ["Si–F 2.61"]}]}, "starts_in_the_search": 9527, "doubts": ["Some of these results are doubtful; see the notes after them."], "series": ["Si–N(SiH₃)₂, with NH₂ or F on the centre, in which what changes is the number of F groups on the centre", "SiF₃ bound to N, in which what changes is the group that leaves", "SiF₃ bound to SiH₃ through a bridge, in which what changes is the bridge", "SiF₃–N(SiH₃)₂ with each etchant"], "structures_ang": {"the separate cluster": ["F -1.927 -1.935 0.408", "Si -1.650 -0.385 0.175", "F -2.467 0.034 -1.125", "F -2.358 0.335 1.406", "N -0.030 0.000 -0.006", "Si 1.137 -0.373 1.275", "Si 0.601 0.782 -1.466", "H 1.771 0.876 1.752", "H 2.174 -1.291 0.753", "H 0.373 -1.018 2.368", "H 2.046 0.982 -1.212", "H 0.401 -0.089 -2.646", "H -0.073 2.082 -1.682"], "the reactants' complex": ["F 1.176 0.127 1.073", "Si 0.430 -1.218 1.482", "F 0.631 -1.219 3.076", "F 1.298 -2.452 0.987", "N -1.214 -1.311 1.154", "Si -2.352 -0.290 2.044", "Si -1.941 -2.403 -0.031", "F 0.412 -1.099 -1.284", "F 0.317 -2.582 -3.111", "N 0.185 2.802 0.382", "O -1.102 1.069 -1.378", "O 2.872 2.507 -0.389", "O 2.713 0.149 -1.759", "H -1.622 0.913 2.508", "H -2.921 -1.012 3.205", "H -3.442 0.084 1.114", "H -1.016 -3.512 -0.332", "H -3.164 -2.942 0.620", "H -2.360 -1.698 -1.259", "H 0.350 -1.952 -2.322", "H 1.210 2.731 0.167", "H 0.011 2.507 1.348", "H -0.341 2.174 -0.278", "H -0.128 3.771 0.266", "H -0.551 0.246 -1.390", "H -1.093 1.396 -2.290", "H 2.863 1.632 -0.856", "H 3.483 2.391 0.354", "H 1.874 -0.329 -1.545", "H 3.421 -0.480 -1.553"], "saddle 1": ["F 1.216 0.081 0.982", "Si 0.410 -1.256 1.312", "F 0.614 -1.277 2.919", "F 1.235 -2.548 0.884", "N -1.260 -1.282 1.086", "Si -2.293 -0.318 2.140", "Si -2.076 -2.278 -0.116", "F 0.386 -1.148 -1.129", "F 0.804 -2.934 -2.640", "N 0.149 2.774 0.401", "O -1.029 1.095 -1.495", "O 2.848 2.559 -0.354", "O 2.568 0.292 -1.865", "H -1.521 0.858 2.604", "H -2.764 -1.098 3.309", "H -3.462 0.120 1.343", "H -1.256 -3.464 -0.436", "H -3.340 -2.720 0.527", "H -2.430 -1.534 -1.342", "H 0.618 -2.191 -2.001", "H 1.180 2.742 0.207", "H -0.039 2.423 1.345", "H -0.341 2.169 -0.305", "H -0.190 3.739 0.329", "H -0.529 0.247 -1.433", "H -0.884 1.411 -2.399", "H 2.805 1.718 -0.877", "H 3.454 2.370 0.378", "H 1.800 -0.239 -1.552", "H 3.325 -0.311 -1.824"], "intermediate 1": ["F 0.203 1.139 0.170", "Si 0.281 -0.341 0.863", "F -0.509 -1.532 0.046", "F 1.671 -0.660 -0.086", "N 1.118 -0.659 2.341", "Si 2.833 -1.024 2.299", "Si 0.240 -0.618 3.859", "F -0.353 2.733 -2.682", "F -1.185 0.008 1.681", "N 1.307 0.441 -2.716", "O -2.235 1.313 -2.316", "O -3.076 1.433 0.248", "O -1.070 -1.144 -2.673", "H 3.291 -1.168 3.702", "H 3.130 -2.299 1.601", "H 3.627 0.065 1.682", "H -0.885 -1.584 3.885", "H 1.187 -1.011 4.931", "H -0.272 0.734 4.189", "H -1.195 2.129 -2.502", "H 0.530 -0.227 -2.899", "H 1.719 0.202 -1.801", "H 2.019 0.373 -3.450", "H 0.906 1.397 -2.691", "H -2.551 1.345 -1.371", "H -1.906 0.392 -2.462", "H -2.465 0.917 0.811", "H -3.946 1.026 0.380", "H -0.982 -1.546 -1.789", "H -1.429 -1.835 -3.250"], "saddle 2": ["F 1.974 1.784 1.262", "Si 0.838 0.645 0.824", "F -0.350 -0.170 -0.034", "F 1.962 0.018 -0.279", "N 1.004 -0.469 2.171", "Si 0.249 -2.027 2.060", "Si 1.935 0.009 3.554", "F 0.633 2.144 -1.042", "F -0.364 1.697 1.376", "N 0.893 -1.607 -2.292", "O -1.501 2.021 -2.077", "O -2.868 1.777 0.233", "O -1.506 -0.424 -3.309", "H -1.235 -1.959 2.113", "H 0.621 -2.740 0.810", "H 0.700 -2.859 3.204", "H 1.489 1.316 4.100", "H 1.765 -1.010 4.621", "H 3.390 0.116 3.265", "H -0.316 2.086 -1.520", "H 1.311 -0.976 -1.583", "H 0.656 -2.498 -1.842", "H 0.026 -1.179 -2.684", "H 1.565 -1.782 -3.047", "H -2.124 1.953 -1.304", "H -1.556 1.152 -2.548", "H -2.037 1.739 0.750", "H -3.325 2.573 0.545", "H -2.278 -0.953 -3.049", "H -1.553 -0.374 -4.278"], "intermediate 2": ["F 1.245 2.095 1.240", "Si 0.513 0.684 0.651", "F -0.272 -0.687 -0.049", "F 1.920 0.324 -0.299", "N 1.067 -0.299 2.073", "Si 0.553 -1.936 2.212", "Si 2.090 0.450 3.239", "F -0.018 1.627 -0.755", "F -0.988 1.130 1.388", "N 1.400 0.154 -2.996", "O -2.177 1.155 -1.981", "O -3.386 0.888 0.229", "O -1.160 -1.153 -2.526", "H 1.068 -2.501 3.490", "H -0.926 -2.098 2.253", "H 1.060 -2.828 1.132", "H 1.450 1.572 3.981", "H 2.473 -0.558 4.266", "H 3.365 0.970 2.673", "H -1.305 1.448 -1.557", "H 0.509 -0.374 -3.045", "H 1.676 0.246 -1.994", "H 2.128 -0.341 -3.522", "H 1.266 1.087 -3.401", "H -2.788 1.014 -1.151", "H -1.949 0.228 -2.329", "H -2.555 0.921 0.762", "H -3.762 0.007 0.385", "H -0.881 -1.255 -1.589", "H -1.616 -1.970 -2.779"], "saddle 3": ["F -1.245 2.602 0.050", "Si -1.341 0.886 -0.249", "F -1.907 1.188 -1.825", "F -0.755 0.624 1.372", "N -1.391 -0.967 -0.531", "Si -1.376 -1.968 0.895", "Si -2.277 -1.488 -1.937", "F 0.276 0.981 -0.791", "F -2.930 0.924 0.355", "N 1.369 3.351 0.470", "O 1.170 -1.572 -1.410", "O 2.861 -0.968 0.207", "O 1.848 0.833 1.809", "H -1.668 -3.371 0.490", "H -2.389 -1.604 1.917", "H -0.041 -1.994 1.544", "H -2.363 -2.975 -1.914", "H -1.581 -1.133 -3.199", "H -3.674 -0.988 -2.008", "H 1.998 -1.283 -0.588", "H 1.883 3.423 -0.414", "H 1.488 4.219 1.004", "H 0.359 3.176 0.271", "H 1.728 2.542 1.014", "H 0.241 -1.301 -1.089", "H 1.163 -2.538 -1.527", "H 2.493 -0.291 0.865", "H 3.112 -1.751 0.725", "H 2.076 0.751 2.748", "H 0.872 0.693 1.747"], "intermediate 3": ["F 0.656 -1.065 -1.219", "Si -0.861 -1.792 -0.924", "F -0.311 -3.297 -1.414", "F -2.410 -2.380 -0.575", "N -1.499 0.006 -0.330", "Si -1.785 1.155 -1.695", "Si -2.859 -0.051 0.856", "F -1.349 -1.384 -2.494", "F -0.386 -2.088 0.690", "N 1.470 -0.609 2.130", "O 3.123 -0.638 -0.227", "O 2.736 2.083 -0.469", "O 0.462 1.733 0.980", "H -2.980 0.742 -2.451", "H -0.572 1.264 -2.523", "H -2.060 2.469 -1.063", "H -2.624 -1.077 1.884", "H -4.118 -0.262 0.116", "H -2.894 1.285 1.498", "H 1.251 1.978 0.432", "H 2.581 2.297 -1.401", "H 1.091 0.347 1.954", "H 0.768 -1.291 1.794", "H 2.321 -0.719 1.551", "H 2.313 -0.948 -0.686", "H 3.859 -1.143 -0.605", "H -0.709 0.450 0.182", "H 2.987 1.128 -0.463", "H 0.119 2.559 1.350", "H 1.679 -0.753 3.122"], "saddle 4": ["F 1.271 3.544 -0.263", "Si 1.005 2.038 0.272", "F -0.420 2.412 1.085", "F 0.102 1.250 -0.846", "N 0.387 -0.951 1.355", "Si 1.967 -1.524 1.767", "Si -0.914 -0.635 2.453", "F 2.371 1.372 -0.458", "F 1.745 1.865 1.719", "N 1.779 -0.760 -2.286", "O -0.666 -1.703 -1.357", "O -2.866 -0.145 -1.713", "O -2.944 2.044 -0.044", "H 2.012 -2.997 1.992", "H 2.391 -0.868 3.028", "H 2.926 -1.218 0.679", "H -0.472 0.326 3.492", "H -1.383 -1.858 3.168", "H -2.064 -0.093 1.695", "H -1.469 -1.136 -1.504", "H 2.073 0.008 -1.659", "H 1.710 -0.406 -3.246", "H 2.476 -1.512 -2.257", "H 0.844 -1.128 -1.975", "H 0.063 -1.231 0.418", "H -0.936 -2.606 -1.578", "H -2.884 0.655 -1.132", "H -2.900 0.203 -2.617", "H -3.149 2.860 -0.525", "H -2.056 2.193 0.338"], "the products' complex": ["F -0.949 1.845 -1.017", "Si -1.906 0.426 -1.004", "F -1.473 0.182 -2.640", "F -3.280 1.285 -1.431", "N -0.529 -1.472 2.052", "Si -0.752 -3.206 1.961", "Si 0.739 -0.678 2.960", "F -2.180 0.630 0.651", "F -2.721 -1.043 -0.982", "N 0.897 1.389 -3.421", "O 1.147 2.776 0.446", "O -0.347 -0.551 -0.567", "O 2.009 0.616 -0.931", "H -1.430 -3.758 3.162", "H 0.598 -3.808 1.849", "H -1.564 -3.529 0.765", "H 0.661 0.775 2.687", "H 0.622 -0.897 4.426", "H 2.037 -1.227 2.503", "H -0.347 -0.914 0.366", "H 1.316 1.027 -4.285", "H 0.818 2.409 -3.485", "H -0.045 0.976 -3.277", "H 1.485 1.133 -2.599", "H 1.038 2.608 1.395", "H 0.286 2.529 0.047", "H -1.413 -0.949 2.085", "H 0.550 -0.129 -0.712", "H 2.816 0.150 -0.664", "H 1.915 1.405 -0.338"], "held point 1": ["F -2.804 -1.126 0.699", "Si -1.709 -0.304 -0.125", "F -1.700 -0.943 -1.578", "F -0.339 -0.711 0.574", "N -2.037 1.340 -0.109", "Si -2.361 2.156 1.433", "Si -2.091 2.389 -1.535", "F 2.400 -1.303 -1.531", "F 2.936 -0.628 0.592", "N 1.465 -2.669 1.722", "O 0.835 -3.454 -0.920", "O 1.647 1.766 0.653", "O 0.820 0.983 -1.939", "H -1.844 1.290 2.517", "H -3.814 2.377 1.606", "H -1.660 3.460 1.413", "H -2.230 1.569 -2.753", "H -3.283 3.256 -1.361", "H -0.895 3.255 -1.597", "H 2.684 -0.973 -0.507", "H 1.111 -3.081 0.826", "H 2.021 -3.361 2.235", "H 0.677 -2.369 2.305", "H 2.057 -1.848 1.471", "H 1.338 -2.687 -1.275", "H -0.077 -3.321 -1.219", "H 2.304 2.476 0.700", "H 2.168 0.934 0.720", "H 1.067 1.386 -1.079", "H 1.317 0.142 -1.937"], "intermediate 4": ["F -3.335 1.515 0.141", "Si -1.888 0.751 0.129", "F -2.531 -0.432 -0.903", "F -1.203 2.041 0.986", "N -1.484 -0.405 1.356", "Si -2.120 -2.032 1.248", "Si -0.447 0.077 2.681", "F 4.034 0.985 1.785", "F 2.974 0.857 -0.311", "N 1.594 -1.347 -0.941", "O -0.240 -0.530 -3.060", "O 1.197 2.583 -0.968", "O -0.805 1.157 -1.156", "H -1.834 -2.714 2.535", "H -1.481 -2.829 0.170", "H -3.589 -2.047 1.053", "H -1.097 1.031 3.613", "H -0.114 -1.146 3.454", "H 0.828 0.660 2.202", "H 3.576 0.929 0.886", "H 1.017 -1.630 -0.143", "H 0.976 -1.140 -1.748", "H 2.228 -2.116 -1.182", "H 2.153 -0.489 -0.685", "H -0.948 -1.128 -3.350", "H 0.129 -0.147 -3.872", "H 1.930 1.962 -0.680", "H 1.112 3.244 -0.263", "H 0.044 1.809 -1.041", "H -0.675 0.530 -1.935"], "saddle 5": ["F -2.394 1.565 -0.394", "Si -1.016 0.807 0.076", "F -1.413 -0.705 -0.538", "F -0.194 2.178 0.569", "N -1.303 0.282 1.730", "Si -1.962 -1.301 2.016", "Si -0.891 1.349 3.040", "F 1.267 -0.316 0.541", "F 3.132 0.992 0.271", "N 0.853 -2.519 -0.903", "O 0.088 -0.961 -3.211", "O 2.025 2.401 -1.698", "O -0.112 1.010 -1.459", "H -1.053 -2.404 1.612", "H -3.269 -1.513 1.342", "H -2.196 -1.449 3.476", "H -1.554 2.674 2.930", "H -1.361 0.731 4.307", "H 0.570 1.574 3.184", "H 2.257 0.372 0.408", "H 0.580 -2.146 -1.832", "H 1.659 -3.144 -0.997", "H 0.067 -3.038 -0.499", "H 1.084 -1.701 -0.284", "H -0.742 -1.161 -3.674", "H 0.740 -0.797 -3.912", "H 2.563 2.007 -0.971", "H 1.918 3.337 -1.466", "H 0.710 1.617 -1.539", "H -0.054 0.261 -2.124"], "intermediate 5": ["F -2.288 0.578 -0.809", "Si -0.633 0.587 -1.300", "F -0.839 2.187 -1.804", "F -1.043 -0.044 -2.800", "N 1.152 0.665 -1.536", "Si 1.892 2.196 -1.843", "Si 2.068 -0.798 -1.603", "F -0.517 -1.003 -0.622", "F -1.871 -1.373 3.076", "N -3.353 -1.485 0.671", "O -0.381 1.292 0.518", "O 0.185 -1.669 1.892", "O 1.742 0.603 2.009", "H 1.568 2.780 -3.173", "H 3.370 2.023 -1.810", "H 1.564 3.217 -0.814", "H 2.310 -1.420 -0.273", "H 3.408 -0.504 -2.179", "H 1.447 -1.833 -2.469", "H -2.978 -0.716 0.077", "H -2.898 -1.452 1.605", "H -4.368 -1.384 0.776", "H -3.150 -2.388 0.228", "H -0.061 -1.514 0.952", "H -1.121 1.129 1.124", "H 0.455 1.060 1.008", "H 0.818 -0.939 2.086", "H -0.952 -1.488 2.595", "H 2.622 0.563 1.601", "H 1.852 1.132 2.815"], "saddle 6": ["F -2.011 -0.841 -1.006", "Si -0.659 -0.135 -1.692", "F -1.595 1.236 -1.984", "F -0.826 -0.821 -3.182", "N 0.838 0.812 -1.862", "Si 0.728 2.514 -2.177", "Si 2.373 0.013 -1.742", "F 0.238 -1.427 -1.011", "F -1.409 -2.846 2.604", "N -2.841 -0.596 1.734", "O -0.685 0.786 0.599", "O 0.641 -2.292 1.505", "O 1.504 0.210 2.173", "H 0.084 2.849 -3.473", "H 2.107 3.068 -2.227", "H 0.015 3.256 -1.102", "H 2.745 -0.376 -0.356", "H 3.427 0.949 -2.213", "H 2.460 -1.199 -2.595", "H -2.431 -1.473 2.110", "H -2.069 -0.015 1.327", "H -3.510 -0.823 0.991", "H -3.319 -0.086 2.483", "H 0.448 -2.071 0.567", "H -0.776 1.748 0.524", "H 0.135 0.644 1.129", "H 0.997 -1.447 1.874", "H -0.509 -2.608 2.129", "H 2.380 0.400 1.799", "H 1.521 0.569 3.075"], "intermediate 6": ["F -0.012 -0.267 2.117", "Si -1.070 -0.026 0.886", "F -2.290 -0.816 1.773", "F 0.249 0.689 -0.009", "N -1.973 1.456 0.800", "Si -1.246 2.891 0.113", "Si -3.611 1.483 1.420", "F 2.164 -4.527 0.735", "F 2.596 -2.682 -0.698", "N 2.819 -0.323 0.609", "O 1.159 0.593 -2.661", "O 0.680 -1.859 -2.014", "O -1.118 -1.228 -0.293", "H -0.969 2.761 -1.339", "H 0.005 3.282 0.807", "H -2.209 4.008 0.280", "H -4.185 2.816 1.108", "H -4.479 0.470 0.772", "H -3.678 1.308 2.892", "H 2.346 -3.754 0.131", "H 1.925 0.157 0.407", "H 2.810 -1.264 0.144", "H 2.924 -0.434 1.623", "H 3.602 0.235 0.250", "H 2.093 0.849 -2.730", "H 0.865 0.925 -1.791", "H 1.487 -2.232 -1.486", "H 0.949 -0.943 -2.373", "H -0.050 -1.651 -1.328", "H -1.783 -1.916 -0.143"], "intermediate 7": ["F -2.760 0.090 0.836", "Si -1.142 0.112 0.619", "F -0.579 1.250 -0.404", "F -0.968 1.175 1.921", "N -1.419 -1.057 -0.936", "Si -2.741 -0.536 -2.052", "Si -1.511 -2.814 -0.500", "F 1.584 -0.480 3.163", "F 2.807 0.995 1.881", "N 1.121 3.073 1.583", "O 2.835 0.510 -0.754", "O -0.157 -1.038 1.228", "O 1.060 -0.935 -2.258", "H -3.991 -1.165 -1.580", "H -2.838 0.936 -2.035", "H -2.389 -1.026 -3.401", "H -2.226 -3.469 -1.623", "H -2.304 -2.958 0.734", "H -0.151 -3.365 -0.390", "H 0.375 -0.839 2.033", "H 1.859 2.333 1.694", "H 0.204 2.632 1.759", "H 1.277 3.836 2.251", "H -0.512 -0.965 -1.467", "H 2.825 0.634 0.225", "H 3.750 0.277 -0.970", "H 1.142 3.449 0.629", "H 2.167 0.196 2.587", "H 0.994 -0.427 -3.080", "H 1.691 -0.424 -1.691"], "saddle 7": ["F -3.345 1.511 0.125", "Si -1.889 0.758 0.123", "F -2.531 -0.442 -0.902", "F -1.235 2.050 1.012", "N -1.492 -0.400 1.356", "Si -2.126 -2.026 1.242", "Si -0.458 0.083 2.681", "F 4.070 1.000 1.736", "F 2.964 0.884 -0.345", "N 1.588 -1.348 -0.946", "O -0.227 -0.549 -3.063", "O 1.172 2.547 -0.938", "O -0.801 1.175 -1.130", "H -1.843 -2.710 2.529", "H -1.483 -2.825 0.168", "H -3.595 -2.045 1.045", "H -1.111 1.025 3.623", "H -0.113 -1.141 3.447", "H 0.813 0.677 2.205", "H 3.596 0.951 0.851", "H 1.024 -1.629 -0.136", "H 0.958 -1.143 -1.746", "H 2.218 -2.118 -1.193", "H 2.148 -0.492 -0.702", "H -0.925 -1.154 -3.362", "H 0.161 -0.179 -3.873", "H 1.926 1.921 -0.672", "H 1.084 3.199 -0.223", "H 0.140 1.867 -1.007", "H -0.689 0.554 -1.905"], "saddle 8": ["F 2.003 0.439 -1.516", "Si 1.636 1.036 0.032", "F 1.334 1.625 1.605", "F 3.084 1.797 0.052", "N 1.507 -0.651 0.682", "Si 2.298 -0.887 2.278", "Si 1.681 -2.003 -0.483", "F -3.951 1.271 -0.159", "F -0.874 -0.817 1.267", "N -0.993 0.411 -2.668", "O -2.572 -1.136 -0.923", "O -1.939 1.644 1.186", "O 0.283 1.775 -0.588", "H 3.498 -0.034 2.388", "H 2.713 -2.309 2.331", "H 1.342 -0.613 3.368", "H 1.368 -3.233 0.284", "H 0.689 -1.865 -1.565", "H 3.062 -2.102 -0.999", "H 0.222 -0.731 1.005", "H -3.153 1.462 0.413", "H -1.606 -0.241 -2.121", "H -1.566 0.990 -3.291", "H -0.322 -0.125 -3.227", "H -3.232 -0.450 -0.711", "H -1.973 -1.132 -0.148", "H -2.086 2.070 2.045", "H -1.584 0.742 1.377", "H -0.385 2.057 0.067", "H -0.482 1.013 -1.982"]}, "notes_on_the_results": {"doubts": ["The highest point of the climb is the reactants' complex, and no saddle, so the barrier is only a rough one."]}, "run_times": ["search by a learned potential (OrbMol-v2) plus a model of solvation (30 atoms): 869 s on 32 vCPUs (AMD EPYC).", "convergence of saddles, with the descents to their ends, by B3LYP-D4 in C-PCM water, in PySCF, 14 runs (30 atoms): 323 to 1,370 s each on 16 vCPUs (AMD EPYC, Intel Xeon).", "relaxation of the lowest candidates by B3LYP-D4 in C-PCM water, in PySCF, 12 runs (30 atoms): 53 to 667 s each on 16 vCPUs (AMD EPYC, Intel Xeon).", "vibrations by B3LYP-D4 in C-PCM water, in PySCF, 18 runs (30 atoms): 584 to 1,237 s each on 32 vCPUs (AMD EPYC, Intel Xeon).", "def2-TZVPD single points in PySCF, in four functionals in SMD water, and in ωB97M-V also in C-PCM and a vacuum, 22 runs (30 atoms): 507 to 1,128 s each on 8 vCPUs (AMD EPYC, Intel Xeon).", "search by a learned potential (OrbMol-v2) plus a model of solvation, 3 runs (13 to 17 atoms): 105 to 483 s each on 16 vCPUs (AMD EPYC).", "relaxation of the lowest candidates by B3LYP-D4 in C-PCM water, in PySCF, 7 runs (2 to 17 atoms): 12 to 290 s each on 4 vCPUs (AMD EPYC, Intel Xeon).", "vibrations by B3LYP-D4 in C-PCM water, in PySCF, 3 runs (13 to 17 atoms): 154 to 161 s each on 16 vCPUs (AMD EPYC, Intel Xeon).", "def2-TZVPD single points in PySCF, in four functionals in SMD water, and in ωB97M-V also in C-PCM and a vacuum, 6 runs (2 to 17 atoms): 11 to 190 s each on 4 vCPUs (AMD EPYC, Intel Xeon).", "search by a learned potential (OrbMol-v2) plus a model of solvation, 3 runs (2 to 10 atoms): 11 to 133 s each on 4 vCPUs (AMD EPYC, Intel Xeon).", "vibrations by B3LYP-D4 in C-PCM water, in PySCF, 3 runs (2 to 10 atoms): 7 to 86 s each on 4 vCPUs (AMD EPYC)."]}